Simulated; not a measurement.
{"formula": "Sc2MnGaC", "space_group": "P4/mmm", "property": "relaxed structure and formation energy", "method": {"name": "r²SCAN", "program": "dft", "known_error": "On magnetic metals in our tests, it missed measured formation enthalpies by 0.08 eV per atom and volumes by 2% on average. Its competing phases and elements may have used any of our builds. Put on one zero, their energies agreed within 0.13 meV per atom in nine of ten, but about one magnetic run in fifty ended in another state."}, "notes": ["A learned potential took the relaxation's first steps, and DFT finished it. No distortion of lower symmetry was looked for, except any that an order of spins or orbitals brings, so the crystal may be unstable against one.", "The hull is built from a list of measured and predicted phases of these elements, in the same method. Most of those were relaxed by a learned potential and then loosely by DFT, which in a few left the potential's cell as it was.", "In our tests the cohesive energies of 22 transition metals missed by 0.4 eV per atom on average, and a compound carries its elements' errors in proportion.", "The states at the Fermi level are averaged over about 0.1 eV.", "Our list of phases has no other structure of this formula, so none was compared.", "r²SCAN can give a metal moments that are too large, or that the real one lacks, and can choose the wrong order."], "values": {"formation_energy_eV_per_atom": -0.626, "energy_above_hull_meV_per_atom": 0, "cohesive_energy_eV_per_atom": 4.97, "band_gap_eV": 0.0, "states_at_fermi_level_per_eV_per_atom": 0.29, "unenhanced_sommerfeld_coefficient_mJ_per_K2_per_mol_of_atoms": 0.69, "density_g_per_cm3": 4.74, "volume_Å3_per_atom": 15.87, "magnetic_order": "antiferromagnetic", "kind_of_order_is_decided_in_this_method": true, "net_moment_μB_per_formula_unit": 0.0, "dimensions_of_bonding": 3, "is_polar": false, "nearest_neighbours_Å": {"Mn–C": 1.97, "Sc–C": 2.24, "Sc–Ga": 2.99}, "neighbours": {"Sc": "2 C at 2.24 Å (180° apart), 4 Mn at 2.99 Å, 4 Ga at 2.99 Å and 4 Sc at 3.17 Å", "Mn": "2 C at 1.97 Å (180° apart), 8 Sc at 2.99 Å and 4 Ga at 3.17 Å", "Ga": "8 Sc at 2.99 Å and 4 Mn at 3.17 Å [cuboctahedron]", "C": "2 Mn at 1.97 Å (180° apart) and 4 Sc at 2.24 Å [CMn₂Sc₄ octahedron]"}, "shortest_distances_of_other_pairs_Å": {"Mn–Mn": 3.94, "Ga–Ga": 3.94}, "lowest_mixture_of_other_formulas": [{"formula": "Sc3GaC", "space_group": "Pm-3m", "share_of_atoms": 0.564, "formation_energy_eV_per_atom": -0.786, "structure_is_from": "the Materials Project"}, {"formula": "Mn3Ga", "space_group": "I4/mmm", "share_of_atoms": 0.174, "formation_energy_eV_per_atom": -0.172, "structure_is_from": "the Materials Project"}, {"formula": "Sc2Mn4Ga3C3", "space_group": "C2/c", "share_of_atoms": 0.174, "formation_energy_eV_per_atom": -0.405, "structure_is_from": "OQMD"}, {"formula": "Sc3MnC4", "space_group": "Immm", "share_of_atoms": 0.087, "formation_energy_eV_per_atom": -0.554, "structure_is_by_analogy": true}], "energy_above_that_mixture_meV_per_atom": -34}, "structure": {"cell": {"a": 4.487, "c": 3.941}, "sites": [["Sc", "2e", 0, 0.5, 0.5], ["Mn", "1a", 0, 0, 0], ["Ga", "1c", 0.5, 0.5, 0], ["C", "1b", 0, 0, 0.5]], "relaxed_in": "r²SCAN", "before_relaxation": {"source": "a calculated one from the Open Quantum Materials Database", "space_group": "P4/mmm", "cell": {"a": 4.524, "c": 3.712}, "sites": [["Sc", "2e", 0, 0.5, 0.5], ["Mn", "1a", 0, 0, 0], ["Ga", "1c", 0.5, 0.5, 0], ["C", "1b", 0, 0, 0.5]]}}, "notes_on_the_results": {"notes": ["The formation energy is relative to hcp Sc (ferromagnetic in r²SCAN, unlike the real metal; the moments lower that metal by about 40 meV per Sc atom), antiferromagnetic δ-Mn (lower in r²SCAN than its usual form), α-Ga and graphite.", "Its electrons could fill whole bands, but these overlap the next by at least 1.52 eV."]}, "run_times": {"relaxation_and_ground_state": ["The learned potential PET-OMat, first guess at the structure, which DFT may not use (5 atoms): 7 s on 4 vCPUs (Intel Xeon).", "r²SCAN single point, 21 runs: from 6 s (5 atoms, 108 k-points, spin-polarised) to 17 s (5 atoms, 1,024 k-points, spin-polarised) on 4 vCPUs (AMD EPYC), summing to 4.0 min.", "r²SCAN single point, 5 runs (spin-polarised): from 12 s (10 atoms, 576 k-points) to 18 s (20 atoms, 128 k-points, light settings) on 16 vCPUs (AMD EPYC), summing to 77 s.", "r²SCAN relaxation, 2 runs (5 atoms, spin-polarised): 15 s (448 k-points, 5 steps) and 16 s (432 k-points, 7 steps) on 4 vCPUs (AMD EPYC).", "r²SCAN relaxation, 8 runs (spin-polarised): from 10 s (10 atoms, 294 k-points, 3 steps) to 41 s (20 atoms, 147 k-points, 6 steps) on 16 vCPUs (AMD EPYC), summing to 3.7 min.", "r²SCAN single point with band energies (10 atoms, 576 k-points, bands at 148 k-points, spin-polarised): 17 s on 16 vCPUs (AMD EPYC).", "Together these used 1.7 vCPU-hours."]}}